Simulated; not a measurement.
{"formula": "Fe2Ni5Al", "space_group": "I4/mmm", "property": "magnetic moments under pressure", "method": {"name": "r²SCAN, from cells of slightly less and more volume with the shape and atoms relaxed, at 0 K", "program": "dft", "known_error": "In our tests of r²SCAN on three strongly magnetic metals, the net moment's fall with pressure was within 12% of the measured one in two of them, but three times too small in YFe₂, and in 29 crystals whose d ln m/d ln V was 1 or more, another meta-GGA found no magnetic order in half, and typically differed by a factor of two in the rest."}, "notes": ["The remaining notes are on the crystal's structure and ground state.", "r²SCAN puts the magnetic metals Cr, Fe and Co too low in energy beside many of their compounds, so one that has been made can seem unstable, most of all where that element is among its competing phases.", "r²SCAN can give a metal moments that are too large, or that the real one lacks, and can choose the wrong order."], "values": {"log_moment_slope_with_log_volume": 0.9, "hydrostatic_bulk_modulus_GPa": 193}, "structure": {"cell": {"a": 3.554, "c": 14.037}, "sites": [["Fe", "4e", 0, 0, 0.2516], ["Ni", "2a", 0, 0, 0], ["Ni", "8g", 0, 0.5, 0.1251], ["Al", "2b", 0, 0, 0.5]], "relaxed_in": "r²SCAN", "starting_structure": "a calculated one from the Alexandria database"}, "ground_state": {"method": "r²SCAN", "program": "dft", "energy_above_hull_meV_per_atom": 23, "magnetic_order": "ferromagnetic"}, "notes_on_the_results": {"notes": ["With 2% less and more volume (steps of 0.02 in ln V), and the shape and atoms relaxed, in the same magnetic order, the pressure changes by +4.04 and −3.69 GPa, which is a bulk modulus of 193 GPa. Each 1% of volume changes a by 0.35% and c by 0.31%.", "The integral of the spin density's size, which is 1.19 μB per atom, changes by −1.87% when squeezed and by +1.74% when stretched, so d ln m/d ln V is 0.90. The net moment changes by −0.139 and +0.128 μB per formula unit."]}, "run_times": {"this_property": ["r²SCAN relaxation in a fixed cell, 7 runs (8 atoms, 1,125 k-points, spin-polarised): from 10 s (3 steps) to 19 s (1 step) on 16 vCPUs, summing to 97 s."]}}